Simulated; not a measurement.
{"formula": "Bi2OS2", "space_group": "P4/nmm", "property": "dielectric response", "method": {"name": "r²SCAN perturbation theory for the field, and r²SCAN+rVV10 finite displacements for the vibrations, at 0 K", "program": "dft", "known_error": "In our tests of r²SCAN on salts of Pb or Bi, without spin–orbit coupling, the static permittivity was typically 17% from the measured one and up to 68% (12 crystals), and the electronic permittivity was typically 26% too low where it was over 10 (6 crystals)."}, "notes": ["The indices and the reflectance, at normal incidence, hold well below the gap and above the vibrations, and the polarisability is by Clausius and Mossotti's relation. A single permittivity is a mean over directions, and the single index and the reflectance follow from the mean electronic permittivity. The principal indices are listed lowest first, and the birefringence is their spread.", "Tensors have x along a and y in the plane of a and b, and a Born tensor is that of the atom at its site's listed position, with a row for each direction of the field. An element's sites are numbered in the structure's order.", "The listed frequencies are harmonic, at Γ and transverse, with each degenerate set given once. Stability away from Γ wasn't calculated.", "The remaining notes are on the crystal's structure and ground state.", "The ground state's two gaps alone don't show whether spin–orbit coupling has inverted the bands.", "Without spin–orbit coupling, the gap in r²SCAN+rVV10 of a compound of Pb, Bi or Po can be far wider than the real one, as it is in PbTe and Bi₂Te₃.", "With spin–orbit coupling a gap in r²SCAN+rVV10 is usually too narrow, unless the bands are inverted, so it needn't be nearer the real one than the gap without."], "caution": "Some of these results are doubtful; see the notes after them.", "structure": {"origin_choice": 2, "cell": {"a": 3.948, "c": 13.913}, "sites": [["Bi", "2c", 0.25, 0.25, 0.0898], ["Bi", "2c", 0.25, 0.25, 0.6331], ["O", "2a", 0.75, 0.25, 0], ["S", "2c", 0.25, 0.25, 0.3924], ["S", "2c", 0.25, 0.25, 0.8129]], "relaxed_in": "r²SCAN+rVV10", "starting_structure": "a calculated one from the Materials Project"}, "values": {"static_permittivity": 135, "electronic_permittivity": 13.6, "ionic_permittivity": 121, "refractive_index": 3.68, "principal_refractive_indices": [2.915, 4.011, 4.011], "birefringence": 1.096, "reflectance_below_the_gap": 0.328, "electronic_polarisability_Å3_per_formula_unit": 20.9, "static_permittivity_tensor": [[189, 0, 0], [0, 189, 0], [0, 0, 27.2]], "electronic_permittivity_tensor": [[16.1, 0, 0], [0, 16.1, 0], [0, 0, 8.5]], "born_charges_e": [{"site": "Bi1", "mean": 5.43, "tensor": [[5.78, 0, 0], [0, 5.78, 0], [0, 0, 4.74]]}, {"site": "Bi2", "mean": 5.83, "tensor": [[6.61, 0, 0], [0, 6.61, 0], [0, 0, 4.28]]}, {"site": "O", "mean": -3.61, "tensor": [[-3.63, 0, 0], [0, -3.63, 0], [0, 0, -3.57]]}, {"site": "S1", "mean": -5.03, "tensor": [[-6.67, 0, 0], [0, -6.67, 0], [0, 0, -1.76]]}, {"site": "S2", "mean": -2.62, "tensor": [[-2.09, 0, 0], [0, -2.09, 0], [0, 0, -3.69]]}], "infrared_active_frequencies_cm-1": [25, 65, 70, 122, 130, 261, 294, 483], "permittivity_that_each_adds": [12.6, 2.41, 85.8, 14.0, 2.15, 2.67, 1.41, 0.25], "other_optical_frequencies_cm-1": [30, 61, 71, 85, 132, 139, 153, 357, 377, 419], "highest_polar_longitudinal_frequency_cm-1": 513}, "ground_state": {"method": "r²SCAN+rVV10", "program": "dft", "energy_above_hull_meV_per_atom": 0, "magnetic_order": "none"}, "notes_on_the_results": {"notes": ["Of the 121 that the ions add to the mean permittivity, 85.8 comes from the vibration at 70 cm⁻¹ (kinetic energy 89% S and 11% Bi), 14.0 from that at 122 cm⁻¹ (81% S and 10% Bi) and 12.6 from that at 25 cm⁻¹ (93% Bi). The polar vibrations' mean frequency, weighted by what each adds and taken over inverse squares, is 56 cm⁻¹.", "The lowest optical vibration's kinetic energy is 93% Bi, and the highest one's 84% O and 11% S.", "Spin–orbit coupling more than halves the gap in r²SCAN+rVV10, so these values, which leave it out, may be far off.", "With so narrow a gap the electronic permittivity can be far off.", "The structure's symmetry forbids piezoelectricity."]}, "run_times": {"this_property": ["r²SCAN+rVV10 finite-difference Γ-point phonons with their ground state, 2 runs (10 atoms): 2.6 min (128 k-points) and 3.5 min (400 k-points) on 16 vCPUs (AMD EPYC).", "r²SCAN DFPT permittivity and Born charges with their ground state (10 atoms, 128 k-points, 672-point k-mesh for the field's response in a reduced basis): 7.5 min on 16 vCPUs (AMD EPYC).", "Together these used 3.6 vCPU-hours."]}}